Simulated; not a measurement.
{"formula": "BaLaAuTeS2", "space_group": "Cmcm", "property": "effective masses", "method": {"name": "r²SCAN+rVV10 without spin–orbit coupling or phonons, as the bare bands' conductivity masses, averaged over each edge's carriers at 300 K", "program": "The DFT code and BoltzTraP2 26.3.1", "known_error": "In our tests against HSE06 with spin–orbit coupling, r²SCAN's mean masses were 8% off for the electrons of 12 semiconductors and 13% off for the holes of nine, which were mostly too light."}, "notes": ["A carrier's mass is the harmonic mean over directions.", "The distance to the next band is the least at one k-point, among the states within 0.1 eV of the edge.", "Spin–orbit coupling on its heavy atoms can change the masses markedly.", "Coordinates of k are in the reciprocal axes of the conventional cell.", "The remaining notes are on the crystal's structure and ground state.", "The gap in r²SCAN+rVV10 is typically 20 to 30% too narrow, by our tests."], "structure": {"cell": {"a": 4.263, "b": 14.684, "c": 11.426}, "sites": [["Ba", "4c", 0, 0.2158, 0.25], ["La", "4a", 0, 0, 0], ["Au", "4c", 0, 0.5202, 0.25], ["Te", "4c", 0, 0.8991, 0.25], ["S", "8f", 0, 0.3762, 0.5737]], "relaxed_in": "r²SCAN+rVV10", "starting_structure": "a calculated one from the Open Quantum Materials Database"}, "values": {"electron_mass_mₑ": 0.87, "electron_masses_by_direction_mₑ": {"along a": 0.52, "along c": 1.1, "along b": 1.6}, "electron_density_of_states_mass_mₑ": 1.3, "effective_density_of_conduction_states_at_300_K_per_cm3": 3.9e+19, "conduction_bottom_at": "near k = (0, 0.67, 0)", "distance_to_the_next_conduction_band_eV": 0.11, "hole_mass_mₑ": 0.65, "hole_masses_by_direction_mₑ": {"along a": 0.26, "along c": 1.4, "along b": 11}, "hole_density_of_states_mass_mₑ": 1.4, "effective_density_of_valence_states_at_300_K_per_cm3": 3.9e+19, "valence_top_at": "zone-boundary point k = (0, 1, 0)", "distance_to_the_next_valence_band_eV": 0.16}, "ground_state": {"method": "r²SCAN+rVV10", "program": "dft", "energy_above_hull_meV_per_atom": 115, "magnetic_order": "none"}, "run_times": {"this_property": ["r²SCAN+rVV10 single point with band energies, 5 runs (12 atoms, 24 k-points): from 9 s (bands at 40 k-points) to 21 s (bands at 320 k-points) on 16 vCPUs (AMD EPYC), summing to 77 s.", "r²SCAN+rVV10 single point with band energies (12 atoms, 24 k-points, bands at 1 k-point): 11 s on 4 vCPUs (AMD EPYC).", "BoltzTraP2, band interpolation and Boltzmann transport (12 atoms, 5 bands, 354 irreducible k-points): 5 s on 4 vCPUs (AMD EPYC).", "Together these used 22 vCPU-minutes."]}}